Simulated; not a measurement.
{"formula": "C9H11NO5S", "space_group": "P2_1", "property": "band gap", "method": {"name": "HSE06, without phonons or spin–orbit coupling, but for the values that name the coupling", "program": "dft", "known_error": "In our tests on crystals of molecules or rare-gas atoms, HSE06's gap was 2 to 4.6 eV narrower than our G₀W₀'s and 3.8 narrower than one measured band gap, though 0.3 above one edge of absorption."}, "notes": ["Coordinates of k are in the reciprocal axes of the conventional cell."], "structure": {"cell": {"a": 5.498, "b": 9.108, "c": 10.271, "beta": 99.01}, "sites": [["C", "2a", 0.0507, 0, 0.4806], ["C", "2a", 0.081, 0.0348, 0.6136], ["C", "2a", 0.0795, 0.5556, 0.817], ["C", "2a", 0.1206, 0.7209, 0.829], ["C", "2a", 0.1757, 0.0182, 0.2551], ["C", "2a", 0.2083, 0.0576, 0.3988], ["C", "2a", 0.2752, 0.126, 0.6666], ["C", "2a", 0.399, 0.1505, 0.4536], ["C", "2a", 0.435, 0.1834, 0.5874], ["H", "2a", -0.0042, 0.5472, 1.0101], ["H", "2a", 0.0431, 0.491, 0.3239], ["H", "2a", 0.0978, 0.4265, 0.5596], ["H", "2a", 0.0723, 0.384, 0.9489], ["H", "2a", 0.2028, 0.9004, 0.2429], ["H", "2a", 0.2249, 0.5058, 0.7708], ["H", "2a", 0.2876, 0.5086, 1.0024], ["H", "2a", 0.3122, 0.0752, 0.207], ["H", "2a", 0.3765, 0.8635, 0.8498], ["H", "2a", 0.4145, 0.7537, 0.37], ["H", "2a", 0.5198, 0.1975, 0.3908], ["O", "2a", 0.0433, 0.3062, 0.158], ["O", "2a", 0.0753, 0.1926, 0.8717], ["O", "2a", 0.3522, 0.7568, 0.827], ["O", "2a", 0.4251, 0.0284, 0.9034], ["O", "2a", 0.4871, 0.2885, 0.8613], ["N", "2a", 0.1088, 0.4951, 0.9532], ["S", "2a", 0.321, 0.1647, 0.8376]], "relaxed_in": "r²SCAN+rVV10", "starting_structure": "a measured one from the Crystallography Open Database"}, "values": {"band_gap_eV": 5.42, "gap_type": "indirect, but nearly direct", "valence_top_at": "zone-boundary point k = (0, 0, 0.5)", "conduction_bottom_at": "zone-boundary point k = (0.5, 0, −0.5)", "least_direct_gap_eV": 5.44, "least_direct_gap_at": "zone-boundary point k = (0.5, 0, −0.5)", "band_gap_with_spin_orbit_eV": 5.42}, "ground_state": {"method": "r²SCAN+rVV10", "program": "dft", "energy_above_hull_meV_per_atom": 168, "band_gap_eV": 4.58, "magnetic_order": "none"}, "notes_on_the_results": {"notes": ["Spin–orbit coupling doesn't change the gap in r²SCAN on this structure, and so is taken not to change HSE06's."]}, "run_times": {"this_property": ["HSE06 single point with band energies (54 atoms, 12 k-points, bands at 9 k-points): 1.7 min on 16 vCPUs (Intel Xeon).", "r²SCAN single point, 2 runs (54 atoms): 7 s (20 k-points) and 56 s (72 k-points) on 16 vCPUs.", "r²SCAN single point with band energies, 3 runs (54 atoms, 20 k-points): from 23 s (bands at 36 k-points) to 47 s (bands at 75 k-points) on 16 vCPUs, summing to 1.9 min.", "r²SCAN+SOC single point with band energies (54 atoms, 20 k-points, with a search for the band edges over many further k-points): 2.4 min on 16 vCPUs (Intel Xeon).", "Together these used 1.9 vCPU-hours.", "Of these, the runs added for a study of the band edges with spin–orbit coupling (methods run: r²SCAN, r²SCAN+SOC) used 86 vCPU-minutes.", "A calculation may also rest on runs that weren't added for it."]}}